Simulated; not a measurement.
{"formula": "InAs3O9", "space_group": "Cc", "property": "large polarons", "method": {"name": "r²SCAN, by Fröhlich's model and Feynman's solution of it, from the band masses, the Born charges and the vibrations at Γ", "program": "dft", "known_error": "In our tests on six simple semiconductors and halides, the electrons' coupling lay within 20% of the value that follows from measurements in five (listed by Devreese, arXiv:cond-mat/0004497) and was half of it in CuCl (whose measured phonon we took from memory), and holes, edges of d or f bands and compounds of Pb, Bi or Po weren't tested."}, "notes": ["Spin–orbit coupling is left out. Where an edge is made of the levels of In or As, other than s levels, it can change that carrier's mass severalfold, and the other values change with the mass.", "Masses are in electron masses, at the polar phonons' energy from each band edge, and α is the Fröhlich coupling. The model leaves out short-range forces, which can trap a carrier whatever its α.", "The remaining notes are on the crystal's structure and ground state.", "The gap in r²SCAN is typically 20 to 30% too narrow, by our tests."], "caution": "Some of these results are doubtful; see the notes after them.", "values": {"electron_frohlich_coupling": 2.03, "electron_polaron_binding_meV": 120, "electron_polaron_mass_m_e": 0.7, "hole_frohlich_coupling": 5.36, "hole_polaron_binding_meV": 334, "hole_polaron_mass_m_e": null, "mean_longitudinal_polar_phonon_meV": 57}, "structure": {"cell": {"a": 14.085, "b": 6.863, "c": 10.037, "beta": 128.02}, "sites": [["In", "4a", 0, 0.2338, 0], ["As", "4a", 0.1374, 0.4209, 0.8239], ["As", "4a", 0.2591, 0.0596, 0.7786], ["As", "4a", 0.3616, 0.393, 0.6772], ["O", "4a", 0.0302, 0.3335, 0.8267], ["O", "4a", 0.0985, 0.4853, 0.1458], ["O", "4a", 0.1301, -0.0002, 0.0969], ["O", "4a", 0.2202, 0.4024, 0.4793], ["O", "4a", 0.2457, 0.2408, 0.8896], ["O", "4a", 0.3417, 0.1062, 0.423], ["O", "4a", 0.3522, 0.161, 0.7378], ["O", "4a", 0.3628, 0.4449, 0.2987], ["O", "4a", 0.4773, 0.3903, 0.6751]], "relaxed_in": "r²SCAN", "starting_structure": "a calculated one from the Alexandria database"}, "ground_state": {"method": "r²SCAN", "program": "dft", "energy_above_hull_meV_per_atom": 22, "magnetic_order": "none"}, "notes_on_the_results": {"notes": ["ε∞ is 3.02 and ε₀ is 6.68, and 1/ε∞ − 1/ε₀, as a mean over directions, is 0.182. The longitudinal polar modes that screen most lie between 25 and 123 meV. One mean stands for them only roughly.", "Electrons, at Γ: the conductivity mass is 0.48, and α uses ⟨√m⟩² = 0.48. Summed over the polar modes, α is 2.03, and with a mean phonon of 57 meV the length √(ħ/2mω) is 11.8 Å. The polaron is bound by 120 meV, and its mass is 0.70.", "Holes, at Γ: the conductivity mass is 2.9, and α uses ⟨√m⟩² = 3.3. Summed over the polar modes, α is 5.36, and with a mean phonon of 57 meV the length √(ħ/2mω) is 4.5 Å. The polaron is bound by 334 meV, and its mass is 24. With the band's anisotropy, the coupling is taken to add to the polaron's mass as α = 6.29 would in a round band. By direction and band, the masses run from about 1.5 to 6.4 or more, so one mass stands for them only roughly. The polaron's mass counts as no value, since at so strong a coupling it rises steeply with any error in α, and the carrier may trap itself."]}, "run_times": {"this_property": ["r²SCAN DFPT Γ-point phonons, permittivity and Born charges with their ground state (26 atoms, 30 k-points, further k-points of its own for the field's response): 3.2 min on 16 vCPUs (Intel Xeon).", "r²SCAN single point with band energies (26 atoms, 30 k-points, bands at 105 k-points): 74 s on 16 vCPUs (Intel Xeon).", "Together these used 71 vCPU-minutes."]}}